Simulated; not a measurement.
{"formula": "YSeS", "space_group": "P2_1/c", "property": "orbital make-up of the electronic states", "method": {"name": "r²SCAN, with Löwdin's projections of the states", "program": "our DFT code", "known_error": "In our tests on 61 crystals, our DFT code and VASP agreed within 0.05 eV on a centre and 1 point on a share nine times in ten, but another choice of orbitals often changes a share by 10 to 60% of itself, and typically moves a centre by 0.1 eV, or by 0.3 for an early metal's d and 0.7 for a metal's p."}, "notes": ["Our DFT code projects the states on free atoms' orbitals, made orthogonal by Löwdin's method, and our own script averages over energy, so counts and shares are approximate.", "A shell's centre is the mean energy of the middle 80% of its filled states, over all its element's atoms, and its marks are the means around their 10% and 90% points. Its count includes its share of the bonds, so a formally empty shell has one too.", "Energies are from the Fermi level, and states are counted down to −17 eV. A shell may have gaps between its marks, so its centre is a mean and needn't be a level. Weight in a distant band can pull a mark far out, and the centre too.", "Densities of states are of both spins, and are converged to about 5%, except beside narrow peaks and in dips. Those at the Fermi level are averaged over about 0.1 eV, so beside a steep edge they take in its tail.", "The rest of the states lies in shells that aren't named, such as most elements' outer s, or in no orbital, as between the atoms. Most metals' empty p shells aren't projected on, so their neighbours' counts and shares take in part of that weight.", "The d shell of Y is wide enough to take in part of the neighbours' states, so its weight in the filled states and at the Fermi level can be too high.", "These states are calculated without spin–orbit coupling, which would split Se 4p."], "structure": {"cell": {"a": 8.033, "b": 3.992, "c": 8.096, "beta": 90.16}, "sites": [["Y", "4e", 0.2144, 0.2192, 0.3728], ["Se", "4e", 0.4978, 0.6937, 0.3794], ["S", "4e", 0.1305, 0.7405, 0.1257]], "relaxed_in": "r²SCAN", "starting_structure": "a guess, made by putting other elements into another crystal's structure, and relaxing or resizing it with learned potentials"}, "values": {"filled_shells": {"Y 4d": {"electrons_per_atom": 1.8, "centre_eV": null, "lower_mark_eV": null, "upper_mark_eV": -2.4}, "Se 4p": {"electrons_per_atom": 4.3, "centre_eV": -4.13, "lower_mark_eV": null, "upper_mark_eV": -1.5}, "S 3p": {"electrons_per_atom": 4.8, "centre_eV": -3.62, "lower_mark_eV": -5.2, "upper_mark_eV": -2.3}}, "states_at_the_fermi_level_per_eV_per_atom": 0.06, "mean_states_per_eV_per_atom_in_ranges_from_the_fermi_level": {"−1.5 to 0 eV": 0.12, "−0.3 to 0 eV": 0.073, "0 to 0.3 eV": 0.028, "0 to 1.5 eV": 0.18}, "shares_at_the_fermi_level_percent": {"Se 4p": 58, "Y 4d": 32, "S 3p": 2, "the rest": 7}, "states_at_the_fermi_level_per_eV_per_atom_of_its_element": {"Y 4d": 0.058, "Se 4p": 0.1, "S 3p": 0.004}}, "ground_state": {"method": "r²SCAN", "program": "our DFT code", "energy_above_hull_meV_per_atom": 51, "magnetic_order": "none"}, "notes_on_the_results": {"notes": ["Part of Y 4d lies far down, among the s bands, which pull its lower mark down to −13.3 eV, and can pull its centre too, which comes out at −4.88 eV, so neither is given as a value.", "Part of Se 4p lies far down, among the s bands, which pull its lower mark down to −7.1 eV, so that isn't given as a value.", "Within 1.5 eV of the Fermi level the density of states, per eV and atom and averaged over about 0.1 eV, is highest (0.38) at +1.30 eV. Within 1.5 eV of the Fermi level it is lowest (0.026) at +0.15 eV.", "The remaining notes are on the crystal's structure and ground state.", "Another structure of this formula, one from Alexandria in space group Immm, lies 35 meV per atom below the crystal."]}, "run_times": {"this_property": ["Our DFT code, r²SCAN single point with density of states (12 atoms, 225 k-points, 1,088-point k-mesh for the density of states): 42 s on 16 vCPUs (AMD EPYC)."]}}